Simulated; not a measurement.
{"step": "CH2NH* → CHNH* + H*", "face": "tetragonal MoSi₂(110)", "about": "Part of a network of reactions for the thermal atomic layer deposition of MoSi2 on itself. The slab was cut from the crystal at rev-vdW-DF2's lattice (a = 3.215, c = 7.867 Å), and is 6.8 Å thick, with its lowest 50% of atoms held and Mo and Si outermost. In rev-vdW-DF2 its surface energy is 8% above that of the lowest face that was tried, (112), at chemical potentials midway between those of the film's equilibria with its two neighbouring solids. In rev-vdW-DF2's tests of this slab with Cl, CO and an adatom, a finer k-mesh than the energies' moved an energy of adsorption by up to 0.005 eV (0.2%), a wider cell (where the site was the same) by 0.007 eV (0.3%), and more held layers by 0.04 eV (2.1%), where the percentages are of those energies' mean size. The film is taken to be this form of the crystal, though it may grow in another, or be amorphous.", "method": "Plane-wave PAW DFT in our DFT code. rev-vdW-DF2 made the structures and vibrations, from starts that learned potentials proposed, and r²SCAN+rVV10, optB88-vdW and RPBE are single points on those structures. optB88-vdW is close kin to rev-vdW-DF2, so their agreement shows little, and RPBE has no dispersion, so it binds large fragments too weakly. A star marks what is adsorbed. Each fragment is alone in its cell on a clean face, where a film that grows is crowded and rough. Energies are electronic, with no zero-point energy unless they say so. The slab is Mo28Si56, with its lowest 42 atoms held, in a cell of 1.25 nm² by 22.5 Å, with a dipole correction. Its k-mesh is 2×2 shifted for structures and 3×3 for energies, which are extrapolated from a Gaussian smearing of 0.2 eV. Each energy had a search for lower electronic states. rev-vdW-DF2's also tested for a magnet, and the other methods have spin only where it found one. Wavenumbers are with the slab held still, so by the reduced mass the stretch of a bond to one of its atoms is too low, by up to about half where that atom is much the lighter. Reactants and products are each at their lowest found, and apart, from runs that aren't among those timed here. Free molecules and solids were relaxed in rev-vdW-DF2 too, in cells and meshes of their own, and each method has one cutoff for them and the slab. Atoms count as bonded within 1.22 times the sum of their covalent radii plus 0.1 Å, and hollows of different stacking aren't told apart.", "search": "The learned potential PET-MAD began 18 scans and 40 guesses with the bonds half made, and refined the lowest, which it also tried at 24 other places. Another learned potential climbed from 32 copies of the lowest tops. DFT tried 2 of the lowest paths, and a lower one may exist. Moves between sites and conformers are taken to be faster than the step. One calculator jumped between all these structures, which is the likely cause of any warning on its trajectory's energy.", "known_errors": ["Against 15 barriers of small molecules on Ru, Rh, Ir and NiAl, derived from measurements (three are those of functionals that match molecular beams, one of them RPBE), the mean absolute error was 0.41 eV (46% of the mean size) in rev-vdW-DF2, 0.50 (55%) in r²SCAN+rVV10, 0.35 (39%) in optB88-vdW and 0.16 (18%) in RPBE. On average rev-vdW-DF2 put the 7 from the gas 0.56 eV (77%) too low, the 5 splittings on the surface 0.29 eV (31%) too low and the 3 recombinations 0.28 eV (22%) too high. In rev-vdW-DF2, 29 differences between them of over 0.2 eV (0.87 on average) were 58% off, and 86% had the right sign. So rev-vdW-DF2 missed our pass mark (0.2 eV and 25%, with differences under 50% off and 85% right in sign). RPBE met it. Trends between faces are barely tested. No measured case had a halogen, a precursor or a large ligand, or was on Mo or a silicide.", "A random 162 steps were searched again on PET-MAD alone, about three times as hard and from another seed. In rev-vdW-DF2 its top was over 0.1 eV lower (about 14% of a typical barrier) in 24, and that much higher in 11. Only 10 of the lower ones were converged saddles that lead to the products, and those were at most 0.5 eV lower.", "As a test of the program alone, VASP made r²SCAN+rVV10 single points on the same structures for 1099 steps of smaller fragments without spin. Its barriers differed from our DFT code's by a mean 0.004 eV (0.6% of their mean size), and by at most 0.03."], "outcome": "The top is a saddle that was converged on DFT's forces, with a negative curvature along its mode. DFT relaxations from its two sides gave the structures before and after it. Those could stop at 0.05 eV/Å, so either may be a shelf and no true minimum.", "top_above_the_reactants_eV": {"rev-vdW-DF2": 0.62, "r²SCAN+rVV10": 0.72, "optB88-vdW": 0.64, "RPBE": 0.67, "range": "0.10 eV, 15% of their mean size (0.10 eV without RPBE)"}, "top_above_the_free_molecule_eV": {"rev-vdW-DF2": -1.54, "r²SCAN+rVV10": -1.67, "optB88-vdW": -1.44, "RPBE": -0.57, "range": "1.10 eV, 84% of their mean size (0.23 eV without RPBE)", "signs": "agree"}, "reaction_energy_eV": {"rev-vdW-DF2": -0.06, "r²SCAN+rVV10": 0.01, "optB88-vdW": -0.06, "RPBE": -0.01, "range": "0.07 eV, of values near zero (0.07 eV without RPBE)", "signs": "too near zero to tell"}, "rates": {"about": "By transition-state theory, at kT/h over the highest in free energy of the top and the two sides, with no tunnelling, diffusion or count of equivalent paths. Where two fragments meet, a constant is per site, and is to be multiplied by both coverages. The adsorbate's atoms vibrate harmonically on a rigid slab, with imaginary modes and those under 50 cm⁻¹ raised to that, which understates the entropy of what is loosely bound.", "°C": [200, 300, 400], "forward": {"rev-vdW-DF2_zero_point_change_to_the_top_eV": -0.15, "rev-vdW-DF2_prefactor_over_the_top_at_300_°C_per_s": "1.1e+13", "log10_rate_constant_per_s": {"rev-vdW-DF2": [7.9, 8.9, 9.6], "r²SCAN+rVV10": [6.9, 8.0, 8.9], "optB88-vdW": [7.7, 8.7, 9.4], "RPBE": [7.4, 8.5, 9.2], "range": [1.0, 0.9, 0.7], "range_without_RPBE": [1.0, 0.9, 0.7]}}, "backward": {"rev-vdW-DF2_zero_point_change_to_the_top_eV": -0.01, "rev-vdW-DF2_prefactor_over_the_top_at_300_°C_per_s": "5.8e+12", "log10_rate_constant_per_s": {"rev-vdW-DF2": [5.6, 6.9, 7.7], "r²SCAN+rVV10": [5.3, 6.6, 7.6], "optB88-vdW": [5.4, 6.7, 7.6], "RPBE": [5.6, 6.9, 7.8], "range": [0.3, 0.3, 0.2], "range_without_RPBE": [0.3, 0.3, 0.1]}}, "from_the_gas": {"about": "Of an ideal gas that is trapped at every collision, and then either leaves or takes this step, on 15 sites a nm².", "collisions_per_site_and_s_at_10_Pa": [15000.0, 14000.0, 13000.0], "log10_chance_per_collision": {"rev-vdW-DF2": [0.0, 0.0, 0.0], "r²SCAN+rVV10": [0.0, 0.0, 0.0], "optB88-vdW": [0.0, 0.0, 0.0], "RPBE": [0.0, -0.1, -0.3], "range": [0.0, 0.1, 0.3], "range_without_RPBE": [0.0, 0.0, 0.0]}}}, "in_rev-vdW-DF2": {"apart": {"CH2NH*": "C to 1 Mo and 1 Si; N to 1 Mo and 1 Si", "CHNH*": "C to 1 Mo and 1 Si; N to 1 Mo and 1 Si", "H*": "H to 1 Mo"}, "along_the_path": {"before": {"eV_against_the_top_on_the_structures_mesh": -0.61, "parting_C1–H2_Å": 1.15, "bonded": "C to 1 Mo and 1 Si; N to 1 Mo and 1 Si"}, "top": {"eV_against_the_top_on_the_structures_mesh": 0.0, "parting_C1–H2_Å": 1.82, "bonded": "C to 1 Mo and 1 Si; H to 1 Mo; N to 1 Mo and 1 Si"}, "after": {"eV_against_the_top_on_the_structures_mesh": -0.18, "parting_C1–H2_Å": 2.65, "bonded": "C to 1 Mo and 2 Si; H to 1 Mo; N to 1 Mo and 1 Si"}}, "at_the_top": {"bonds_to_the_slab_Å": {"C1–Si(s)": [1.86], "C1–Mo(s)": [2.47], "H2–Mo(s)": [1.77], "N4–Si(s)": [1.83], "N4–Mo(s)": [2.33]}, "own_bonds_Å": {"C1–H3": 1.09, "C1–N4": 1.45, "N4–H5": 1.03}, "bader_charge_e": -1.69, "bader_charges_e": {"C1": -0.5, "H2": -0.22, "H3": 0.06, "N4": -1.41, "H5": 0.38}, "work_function_eV": {"clean": 4.45, "with_it": 4.2}, "d_band_centre_of_the_bonded_atoms_when_clean_eV": -0.11, "largest_move_of_a_slab_atom_Å": 0.23, "wavenumbers_cm-1": "704i 238 346 369 469 546 615 710 851 978 1073 1243 1657 3040 3358", "structure_Å": "C1 0.00 0.00 1.49; H2 -1.15 -1.41 1.67; H3 0.41 -0.25 2.48; N4 -0.87 1.16 1.43; H5 -1.38 1.41 2.28; Si(s) 1.05 0.16 -0.03; Mo(s) -0.85 -1.75 -0.04; Si(s) -1.86 0.72 -0.04; Mo(s) 0.00 2.77 -0.02"}}, "notes": ["No barrier was sought between the gas and its adsorbed state."], "run_times": ["a search for a fragment's poses with the learned potential PET-MAD (89 atoms): 184 s on 16 vCPUs (Intel Xeon).", "a search for a step's saddles with the learned potential PET-MAD (89 atoms): 1,153 s on 16 vCPUs (AMD EPYC).", "rev-vdW-DF2 search for a saddle and its ends in our DFT code, with the learned potential PET-MAD choosing the steps (89 atoms): 1,306 s on 16 vCPUs (Intel Xeon).", "rev-vdW-DF2 relaxation of a slab in our DFT code (84 atoms): 23 s on 16 vCPUs (AMD EPYC).", "rev-vdW-DF2 single point on a slab in our DFT code, with a search for lower electronic states, 3 runs (84 to 89 atoms): 35 to 324 s each on 16 vCPUs (AMD EPYC, Intel Xeon).", "r²SCAN+rVV10 single point on a slab in our DFT code, with a search for lower electronic states, 2 runs (84 to 89 atoms): 176 to 251 s each on 16 vCPUs (AMD EPYC, Intel Xeon).", "optB88-vdW single point on a slab in our DFT code, with a search for lower electronic states, 2 runs (84 to 89 atoms): 41 to 63 s each on 16 vCPUs (AMD EPYC, Intel Xeon).", "RPBE single point on a slab in our DFT code, with a search for lower electronic states, 2 runs (84 to 89 atoms): 79 to 101 s each on 16 vCPUs (Intel Xeon).", "searches for saddles and their ends with a learned potential, and not DFT (89 atoms): 14 s on one shared H100.", "rev-vdW-DF2 force constants of an adsorbate by finite differences in our DFT code (89 atoms): 826 s on 16 vCPUs (Intel Xeon)."]}